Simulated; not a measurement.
{"material": "amorphous Ta₀.₆La₀.₄O₂.₁ on AlGaAs₂", "family": "amorphous insulators on silicon, germanium and other cubic channels", "design": {"channel": "AlGaAs2", "host": "Ta", "guest": "La", "share": 0.4, "nitrogen": 0}, "what": "band alignment of amorphous Ta₀.₆La₀.₄O₂.₁ and AlGaAs₂(001), as the mean of 10 stacks", "method": "A stack is periodic, with two abrupt interfaces on AlGaAs₂(001), and has no native oxide, interlayer, hydrogen or fixed charge. Both of the channel's faces end in Al and Ga. The insulator has just enough extra anions to take the electrons of the faces' cut bonds. The channel is an unstrained, ordered cell of eight atoms, and not a random alloy. The insulator was melted and quenched between the faces by the learned potential PET-MAD, with every mass set to 25 u, under restraints that keep the channel whole, its back bonds free of anions, the anions apart and the film unpolarised. Then r²SCAN relaxed it for up to about eight steps at one k-point, with the channel's inner planes held, and lined up the two sides by the potentials at their atoms. The insulator's edges are medians over 6 cells of the glass alone, which PET-MAD quenched and r²SCAN relaxed. They are from PBE0 with 1/ε∞ of exact exchange, in one snapshot of PET-MAD's zero-point and 300 K vibrations. The channel's edges are HSE06's at r²SCAN's lattice, with the valence edge raised as spin–orbit coupling raises r²SCAN's. The code is our DFT code, but for the channel's lattice and spin–orbit shift and the glass's ε∞, which are VASP's. The optical permittivity is from r²SCAN in VASP.", "check_against_measurements": {"summary": "This method failed its check, against internal photoemission from one group on 12 channels and photoemission from seven groups on silicon. Between channels, a change in the insulator's conduction edge over the channel's valence edge was 0.68 eV off (root mean square), where 0.5 was allowed and predicting no change gives 0.70. A change of insulator was 0.69 eV off for electrons, against 0.64, and 0.87 for holes, against 0.92. Without silica, both were about twice as far off as predicting no change. Against internal photoemission, the conduction edges of insulators other than silica lay 0.5 eV too low on silicon, on average, and 0.5 eV too high on germanium. Barriers for holes were 0.7 eV too high on average, and Al₂O₃'s and HfO₂'s on silicon 0.9 to 2.3 eV too high. Nine of the alloy channels weren't compared, SiGe among them. The channel's gap, which the barrier for electrons subtracts, is unchecked, as are the density, the permittivity and the bonds.", "properties": {}}, "caveats": ["The potential feels no long-range field, and it sets where the ions near the interface end up, and so the interface's dipole. Melting eight pairs again in r²SCAN moved their mean barriers by up to 0.7 eV, and the standard errors leave that out.", "A stack has a gap if r²SCAN gives it over 0.3 eV at its one k-point. The others are averaged in, and the mean is unsound if they are the majority.", "By our own rule, a cell is partly crystallised if its cations' strongest Bragg peak is over half a perfect crystal's. Glassy ones have 0.15 to 0.4 of it, and some lie between.", "The hybrid's gaps of these glasses can miss those of real films by about 2 eV either way. Silica's is 9.9 eV against a measured 8.9 (Afanas'ev and Stesmans, 2000)."], "percent_of_stacks_with_a_gap": 100.0, "channel_gap_ev": 1.736, "values": {"electron_barrier_ev": 1.019, "hole_barrier_ev": 3.111, "insulator_gap_ev": 5.865, "density_g_cm3": 6.971, "optical_permittivity": 3.985}, "standard_errors_of_sampling": {"electron_barrier_ev": 0.117, "hole_barrier_ev": 0.08, "insulator_gap_ev": 0.16, "density_g_cm3": 0.124, "optical_permittivity": 0.084}, "standard_deviation_between_stacks_ev": 0.131, "with_the_glass_edges_from": {"r2scan": {"electron_barrier_ev": 0.324, "hole_barrier_ev": 2.222}, "hse06": {"electron_barrier_ev": 0.728, "hole_barrier_ev": 2.9}, "dielectric_dependent_pbe0_at_rest": {"electron_barrier_ev": 1.128, "hole_barrier_ev": 3.283}}, "partly_crystallised_but_counted_with_the_rest": {"stacks": "0 of 10", "cells_of_the_glass": "0 of 6"}, "definitions": "The barrier for holes is the channel's valence edge less the insulator's, and that for electrons is the insulator's conduction edge less the channel's. By our own rule, the glass's valence edge passes over one filled level for every 20 anions, which in oxides usually puts it 0.2 to 0.7 eV under the highest, and with nitrogen can put it further. Its conduction edge passes over up to as many empty levels that are spread over fewer than ten atoms.", "run_times": ["r²SCAN and HSE06 on the channel's crystal in our DFT code (8 atoms): 41 s on 16 vCPUs (AMD EPYC).", "melt, quench and vibrations of the glass with PET-MAD, 6 runs (93 atoms): 1,301 to 1,402 s each on 4 vCPUs (AMD EPYC).", "r²SCAN relaxation of the glass in our DFT code, 6 runs (93 atoms): 274 to 782 s each on 16 vCPUs (AMD EPYC, Intel Xeon).", "levels of the glass in our DFT code, once with HSE06 and twice with dielectric-dependent PBE0, 6 runs (93 atoms): 253 to 1,895 s each on 16 vCPUs (AMD EPYC, Intel Xeon).", "melt and quench of the insulator on the channel with PET-MAD, 10 runs (224 atoms): 870 to 2,498 s each on 16 vCPUs (AMD EPYC, Intel Xeon).", "r²SCAN relaxation of the stack in our DFT code, 10 runs (224 atoms): 222 to 834 s each on 16 vCPUs (AMD EPYC, Intel Xeon)."]}